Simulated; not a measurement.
{"material": "amorphous Ga₆₃Zn₃₇ oxide", "nominal_atomic_percent": {"Ga": 27.21, "O": 56.8, "Zn": 15.98}, "how_its_cells_were_made": "The learned potential PET-MAD-S 1.6 cooled 6 melts of about 100 atoms (starting temperature 3000 to 3400 K) at 65 to 76 K/ps, with its pressure corrected to DFT's, to 45% of their starting temperature, and then to 300 K in a few ps. VASP, in r²SCAN+rVV10 without spin, then relaxed each glass's atoms and volume at 0 K. Springs kept the hot anions from pairing. So fast a quench leaves more disorder than a real glass has, and the composition may really crystallise or unmix.", "cell": "Number 3 of 6. One cell's values scatter about the glass's.", "atoms_in_the_cell": {"Ga": 28, "O": 58, "Zn": 16}, "structure": {"method": "A learned potential's quench, last relaxed in r²SCAN+rVV10 by our DFT code.", "cubic_cell_side_angstrom": 10.811, "positions_angstrom": {"Ga": [[3.12, 4.46, 3.25], [1.87, 7.66, 1.47], [4.71, 6.15, 5.84], [0.8, 8.88, 10.02], [6.58, 8.21, 3.62], [7.37, 1.72, 8.73], [9.28, 4.74, 7.85], [7.31, 8.11, 6.38], [10.4, 1.64, 7.54], [10.34, 1.23, 4.07], [10.68, 5.76, 10.49], [7.11, 3.77, 5.89], [2.9, 8.13, 7.65], [1.75, 6.73, 4.76], [7.3, 9.55, 0.64], [2.86, 0.56, 7.17], [5.69, 9.81, 7.84], [2.82, 1.43, 3.9], [1.68, 4.09, 8.37], [0.66, 2.91, 1.86], [4.41, 2.15, 9.2], [3.95, 3.3, 6.19], [5.99, 3.28, 2.61], [7.94, 0.51, 6.05], [9.73, 0.88, 10.7], [7.91, 5.91, 1.71], [8.26, 6.93, 9.29], [4.94, 6.89, 9.0]], "O": [[8.34, 8.09, 4.7], [0.17, 6.52, 5.76], [6.12, 7.15, 5.3], [7.68, 9.38, 2.49], [3.05, 6.32, 1.36], [0.4, 7.44, 0.31], [8.59, 4.84, 6.14], [6.52, 6.94, 2.26], [6.72, 9.93, 6.25], [2.91, 3.2, 9.55], [0.01, 10.41, 3.25], [1.53, 5.36, 9.66], [3.74, 2.95, 4.39], [5.07, 9.28, 3.74], [2.29, 3.94, 6.65], [7.3, 4.12, 1.42], [8.79, 6.12, 0.16], [3.6, 0.59, 9.71], [6.79, 10.81, 8.87], [2.44, 3.48, 1.75], [1.16, 2.13, 3.6], [3.65, 8.13, 9.44], [1.3, 4.86, 3.94], [5.49, 9.62, 0.76], [10.35, 10.17, 9.85], [5.99, 1.49, 2.45], [0.59, 1.44, 0.59], [0.02, 4.55, 1.12], [7.65, 5.18, 8.7], [4.77, 4.55, 2.4], [5.41, 4.43, 6.29], [1.08, 7.46, 3.12], [9.08, 5.64, 3.15], [9.15, 1.89, 9.23], [8.2, 0.42, 0.71], [5.43, 5.83, 10.35], [9.33, 0.12, 7.19], [2.73, 0.32, 5.36], [10.7, 3.56, 7.98], [7.12, 3.44, 4.11], [10.44, 2.16, 5.71], [3.48, 5.91, 4.51], [8.56, 0.51, 4.35], [6.08, 2.73, 9.56], [3.89, 6.46, 7.48], [6.14, 7.99, 8.03], [1.34, 1.13, 8.06], [9.72, 2.27, 2.55], [8.01, 8.57, 10.09], [2.52, 8.12, 5.78], [3.92, 9.81, 7.32], [10.05, 6.2, 8.74], [1.19, 8.52, 8.27], [8.72, 7.98, 7.58], [7.37, 2.15, 6.85], [2.05, 9.36, 0.6], [4.23, 1.86, 7.32], [3.11, 0.36, 2.49]], "Zn": [[10.65, 7.55, 7.31], [4.95, 6.27, 1.42], [9.22, 6.33, 4.97], [6.78, 4.41, 10.3], [0.16, 5.76, 2.63], [9.31, 9.36, 3.62], [3.94, 9.68, 10.52], [0.85, 3.58, 5.31], [1.36, 10.64, 1.95], [2.69, 4.67, 0.26], [8.7, 3.72, 3.05], [4.96, 10.64, 2.33], [3.68, 9.42, 4.98], [7.76, 0.79, 2.57], [8.76, 9.75, 8.66], [1.87, 1.41, 9.98]]}}, "density": {"method": "The volume that VASP's r²SCAN+rVV10 gave after the learned potential's quench.", "known_error": "It was 4% from the measured density (root mean square) in 45 oxide glasses and dense films.", "g_per_cm3": 5.16}, "thermal_conductivity": {"method": "Calculated by the harmonic theory of Allen and Feldman, in r²SCAN+rVV10 without spin, by our plane-wave PAW DFT code. That relaxed the cell's atoms again at its volume, to 0.003 eV/Å, and found its force constants by perturbation theory, at 500 eV and Γ. They were interpolated to 4×4×4 wavevectors, with the long-ranged forces of the Born charges. A mode's diffusivity sums its couplings to the others by the heat flux, and we gave that sum's delta function a Gaussian's standard deviation of 1 meV, which is four spacings of the lower half of the modes. The modes have Bose–Einstein statistics, and the structure is frozen at every temperature. Anharmonicity, the long free paths of sound waves, any electrons' heat and a film's interfaces are left out.", "known_error": "It usually reads low, and it failed its check on films. For about 55 bulk oxide glasses at room temperature, it gave a median 0.8 of the measured value, and 0.65 to 1.1 for eight in ten. About a quarter of those were measured as diffusivities, which we multiplied by our own heat capacities. For 19 oxide and nitride films the median was 0.8 too, but that range was 0.5 to 1.6, and it predicted the changes between one laboratory's films no better than assuming none. In–Zn and In–Ga–Zn oxides read 0.45 to 0.75, and no oxide of Hf or Zr could be checked. Other temperatures are nearly unchecked, and the cold values can be much lower still, as Si₃N₄'s was at 100 K.", "at_300_k_w_per_m_k": 0.818, "along_x_y_and_z_at_300_k_w_per_m_k": [0.813, 0.773, 0.869], "by_temperature_w_per_m_k": {"100 K": 0.476, "150 K": 0.619, "200 K": 0.711, "250 K": 0.774, "300 K": 0.818, "400 K": 0.873, "500 K": 0.903, "600 K": 0.921}}, "dielectric_response": {"method": "Perturbation theory in r²SCAN+rVV10 by our DFT code, on a shifted 2×2×2 mesh, with the ions' part from the harmonic modes at Γ. One soft mode can dominate that part in a cell.", "known_error": "These weren't themselves checked against measurements. In 356 oxide cells both constants were a median 2% above those of a method in VASP, whose static constant erred by about 25% against measured oxides. That one was 1.6 to 1.8 times too high for five of nine films with much La or Zr, and only 0.4 to 0.6 of the four highest measured constants, those of Nb₂O₅, SrTa₂O₆, LaLuO₃ and a bismuth borate.", "electronic_dielectric_constant": 3.64, "static_dielectric_constant": 10.9, "mean_born_charges_e": {"Ga": 2.87, "O": -1.96, "Zn": 2.09}}, "run_times": ["r²SCAN+rVV10 relaxation, perturbation theory with a field and Allen–Feldman sums in our DFT code (102 atoms): 612 s on 16 vCPUs (AMD EPYC)."]}